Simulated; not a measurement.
{"formula": "PtZnIn4", "space_group": "P4/mmm", "property": "electric field gradients and quadrupole couplings", "method": {"name": "r²SCAN", "program": "dft", "known_error": "These runs use's own PAW data, which differ from the ground state's."}, "notes": ["The gradients are for atoms at rest. Vzz is the tensor's principal value of largest size. A coupling is the size of eQVzz/h, for the isotope's tabulated quadrupole moment Q (Stone, IAEA, INDC(NDS)-0833, 2021).", "Spin–orbit coupling is left out, which can move the gradients at and beside Pt and In. In our tests it moved some heavy elements' by next to nothing, and Bi's in Bi₂Se₃ by over half.", "We haven't compared a gradient at Pt with measurement, so the known error doesn't cover it."], "caution": "Some of these results are doubtful; see the notes after them.", "structure": {"cell": {"a": 4.573, "c": 6.411}, "sites": [["Pt", "1a", 0, 0, 0], ["Zn", "1d", 0.5, 0.5, 0.5], ["In", "4i", 0, 0.5, 0.2456]], "relaxed_in": "r²SCAN", "starting_structure": "a guess, made by putting other elements into another crystal's structure, and relaxing or resizing it with learned potentials"}, "values": {"sites": {"Pt": {"Vzz_1e21_V_per_m2": 2.85, "asymmetry": 0.0, "Vzz_axis": "along c"}, "Zn": {"Vzz_1e21_V_per_m2": null}, "In": {"Vzz_1e21_V_per_m2": 5.44, "asymmetry": 0.9, "isotope": "115In", "quadrupole_coupling_size_MHz": 102, "highest_NQR_line_MHz": 15.8}}}, "ground_state": {"method": "r²SCAN", "program": "dft", "energy_above_hull_meV_per_atom": 0, "magnetic_order": "none"}, "notes_on_the_results": {"notes": ["In 10²¹ V/m², Vzz comes out as −0.64 (asymmetry 0.00) at Zn. That isn't given as a value, since it changes much with the k-points.", "At Pt, a coarser mesh of k-points changes the gradient by 10%.", "By Löwdin's projections in the DFT code, Pt's d orbitals hold 9.11 electrons, and dxy + dx²−y² − (dxz + dyz)/2 − dz² is +0.01, with z along the axis of Vzz. These counts move charge from anions to cations, so they compare only between sites with like neighbours, and to about 0.03 electron. A positive imbalance makes Vzz more positive, but uneven p orbitals, which aren't counted, often outweigh it.", "The gradient at Pt is what is left of large parts that cancel.", "At In, a coarser mesh of k-points may change the gradient by up to a quarter, or by 0.04 × 10²¹ V/m² where it is small.", "Where the asymmetry is near 1, Vzz's sign and axis say little."]}, "run_times": {"this_property": ["r²SCAN single point with electric field gradients (6 atoms, 2,916 k-points): 44 s on 4 vCPUs (Intel Xeon).", "r²SCAN single point with electric field gradients on a coarser k-mesh as a check (6 atoms, 1,372 k-points): 11 s on 4 vCPUs (Intel Xeon).", "r²SCAN single point (6 atoms, 640 k-points): 13 s on 4 vCPUs (AMD EPYC).", "Together these used 4.5 vCPU-minutes."]}}